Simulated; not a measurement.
{"formula": "NbNiIrGa", "space_group": "I-4m2", "property": "Bader charges", "method": {"name": "r²SCAN, with Bader's analysis of the density", "program": "our DFT code", "known_error": "In our tests on over 100 crystals, our DFT code's and VASP's mean charges of an element differed by 0.01 e in the median, and by about 0.3 e at most, in perchlorates, where our DFT code's match a calculation with all the electrons."}, "notes": ["A Bader charge is not an oxidation state: in a salt it's usually smaller, and in an alloy it also counts how the atoms share the space.", "Our own script averages the atoms' charges, and gives any maximum of the density on a bond between two like atoms of a non-metal or metalloid to those atoms.", "Electrons between the atoms, as in an electride, count as an atom's unless the density has a maximum there.", "The values leave out spin–orbit coupling.", "The remaining notes are on the crystal's structure and ground state.", "r²SCAN can give a metal moments that are too large, or that the real one lacks, and can choose the wrong order."], "values": {"mean_charges_e": {"Nb": 1.34, "Ni": -0.19, "Ir": -1.43, "Ga": 0.28}, "mean_basin_volumes_Å3": {"Nb": 12.5, "Ni": 12.1, "Ir": 20.0, "Ga": 12.3}}, "structure": {"cell": {"a": 4.005, "c": 7.106}, "sites": [["Nb", "2a", 0, 0, 0], ["Ni", "2c", 0, 0.5, 0.25], ["Ir", "2d", 0, 0.5, 0.75], ["Ga", "2b", 0, 0, 0.5]], "relaxed_in": "r²SCAN", "starting_structure": "a calculated one from the Alexandria database"}, "ground_state": {"method": "r²SCAN", "program": "our DFT code", "energy_above_hull_meV_per_atom": 40, "magnetic_order": "ferromagnetic"}, "run_times": {"this_property": ["Our DFT code, r²SCAN single point with Bader charges (4 atoms, 3,888 k-points, spin-polarised): 2.1 min on 4 vCPUs (AMD EPYC)."]}}